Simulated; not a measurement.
{"material": "amorphous Hf₆₇Si₂₆Zr₇ oxide", "family": "amorphous high-κ oxides", "design": {"base": "Hf", "second": "Zr", "second_percent": 7, "third": "Si", "third_percent": 26, "fourth": null, "fourth_percent": 0, "nitrogen": 0}, "nominal_atomic_percent": {"Hf": 22.33, "O": 66.67, "Si": 8.67, "Zr": 2.33}, "method": "One cell of this glass, which learned potentials quenched from the melt and DFT then relaxed. One cell's values scatter about the glass's. Springs kept the hot anions from pairing. So fast a quench leaves more disorder than a real glass has, and the composition may really crystallise or unmix. VASP then calculated the cells in r²SCAN+rVV10 at one k-point, without spin. A learned potential proposes how the ions follow a strain or a field, and directions in which it slides are pinned. That can leave one cell's modulus a fifth too high. The moduli are Voigt's averages, an upper bound. Neighbours are counted within 1.32 times the cation's usual distance to its three nearest anions, and their means are over the cations. The mean bond length averages each kind of bond's median. The formation energy is from the elements' crystals and molecules, with no correction. The electrons' responses are plain r²SCAN's. The spectrum is of independent electrons on a finer mesh, with the empty bands raised by HSE06's shift. Tauc's line is fitted where α is 30,000 to 200,000 per cm, and no gap is given where it ends well below the cells' lowest transitions. The index is at 633 nm, from ε∞ in a finite field, with that spectrum's dispersion.", "check_against_measurements": {"summary": "Against measurements on dense films and bulk glasses of oxides and oxynitrides, this method's mean error, and its root-mean-square error in a change, were: density 1% low and 5% (45 cases); Young's modulus 18% low and 21% (29 cases); index 1% high and 3% (34 cases); dielectric constant κ 3% low and 37% (76 cases); Tauc gap 13% low and 23% (31 cases, and 1 with no value). Over amorphous materials of all sorts, they were 1% high and 2% for 50 bond lengths, and 1% high and 13% for 53 coordination numbers. No formation energy or thermal conductivity was compared.", "properties": {"density": {"bar": "met", "least_change_taken_as_resolved": "12%"}, "Young's modulus": {"bar": "missed, with an error in a change of 21% (23% among films), against a bar of 11% and 64% for predicting no change", "least_change_taken_as_resolved": "26%"}, "refractive index": {"bar": "missed, with an error in a change of 4.1% among films, against a bar of 3.5% and 19% for predicting no change", "least_change_taken_as_resolved": "7%"}, "dielectric constant κ": {"bar": "missed, with an error in a change of 37% (45% among films), against a bar of 15% and 90% for predicting no change", "least_change_taken_as_resolved": "57%"}, "Tauc gap": {"bar": "missed, with an error in a change of 23%, against a bar of 9% and 39% for predicting no change", "least_change_taken_as_resolved": "26%"}, "mean bond length": {"bar": "missed, with an error in a change of 2.7% among films, against a bar of 2% and 22% for predicting no change", "least_change_taken_as_resolved": "4%"}, "mean coordination number": {"bar": "missed, with an error in a change of 13% (15% among films), against a bar of 10% and 69% for predicting no change", "least_change_taken_as_resolved": "17%"}}}, "atoms_in_the_cell": {"Hf": 23, "O": 68, "Si": 9, "Zr": 2}, "density_g_per_cm3": 7.23, "youngs_modulus_gpa": 118.196, "mean_coordination": 5.765, "mean_bond_length_angstrom": 2.015, "formation_energy_ev_per_atom": -3.483, "static_dielectric_constant": 13.769, "refractive_index": 1.934, "tauc_gap_ev": 5.788, "bulk_modulus_gpa": 87.661, "shear_modulus_gpa": 46.341, "electronic_dielectric_constant": 3.648, "hse06_gap_between_levels_at_gamma_ev": 5.53, "failures": [], "structure_from_the_learned_potential": {"cubic_cell_side_angstrom": 10.96, "positions_angstrom": {"Hf": [[4.147, 0.197, 5.458], [1.71, 5.887, 4.185], [9.967, 0.386, 2.863], [10.637, 3.969, 5.839], [3.158, 8.224, 6.608], [10.749, 3.545, 2.738], [5.868, 7.327, 0.02], [9.014, 6.378, 3.214], [0.626, 8.238, 8.428], [6.382, 8.73, 7.103], [0.552, 2.545, 10.15], [7.354, 9.767, 3.998], [2.069, 4.909, 7.895], [1.012, 8.633, 1.335], [8.665, 0.323, 9.345], [2.339, 0.716, 2.066], [7.886, 4.838, 0.095], [7.502, 3.517, 3.211], [8.707, 0.904, 6.309], [8.643, 8.944, 1.012], [2.519, 10.58, 9.848], [6.158, 5.729, 8.224], [0.04, 5.663, 0.556]], "O": [[6.679, 10.028, 8.665], [7.483, 2.682, 5.347], [5.772, 2.58, 3.292], [2.501, 9.93, 1.133], [10.463, 9.935, 1.493], [3.362, 6.818, 5.046], [7.123, 5.581, 3.507], [0.755, 3.81, 0.959], [3.19, 5.44, 2.922], [4.055, 5.184, 8.694], [9.272, 4.914, 1.668], [3.799, 4.822, 0.527], [7.685, 6.851, 0.681], [4.309, 1.056, 1.489], [5.228, 1.776, 6.351], [1.028, 10.413, 3.552], [8.128, 10.601, 2.189], [9.655, 10.901, 7.716], [0.211, 5.735, 2.799], [8.201, 8.201, 2.981], [5.942, 7.633, 9.002], [0.092, 3.938, 8.182], [6.196, 3.695, 7.626], [9.865, 4.306, 10.28], [8.186, 5.254, 8.954], [3.508, 1.244, 3.779], [9.645, 5.457, 7.051], [4.849, 2.99, 9.945], [9.393, 4.413, 4.273], [7.539, 6.941, 6.877], [5.051, 6.956, 6.791], [0.597, 1.683, 2.493], [7.109, 3.541, 1.246], [1.017, 9.022, 10.237], [2.631, 3.157, 7.144], [1.879, 6.653, 0.801], [4.39, 9.943, 10.114], [3.737, 0.996, 8.495], [9.104, 2.259, 2.831], [1.204, 5.408, 6.124], [6.192, 8.206, 4.791], [2.223, 3.91, 9.721], [9.532, 7.054, 5.017], [10.242, 2.104, 5.947], [1.286, 1.283, 8.642], [4.417, 7.201, 1.368], [2.177, 9.536, 8.075], [8.98, 9.518, 10.149], [7.274, 10.214, 6.034], [9.15, 10.752, 4.562], [3.208, 9.472, 4.717], [4.615, 9.641, 6.816], [5.46, 4.475, 5.362], [7.643, 1.561, 7.965], [1.498, 7.916, 3.276], [1.858, 1.239, 0.116], [6.553, 9.237, 0.355], [2.449, 0.735, 6.23], [6.055, 5.414, 10.256], [9.854, 8.064, 7.472], [5.674, 0.006, 3.751], [10.878, 6.315, 9.373], [1.221, 8.484, 5.793], [2.168, 6.998, 7.964], [9.869, 1.519, 10.349], [10.184, 7.449, 1.164], [6.529, 0.801, 10.293], [1.033, 3.832, 4.283]], "Si": [[6.101, 3.154, 6.054], [3.831, 4.202, 10.02], [3.298, 6.036, 1.432], [2.474, 1.606, 7.576], [9.868, 5.073, 8.737], [1.637, 9.151, 4.369], [4.96, 1.275, 2.924], [9.15, 6.962, 6.563], [5.972, 10.231, 10.142]], "Zr": [[5.341, 6.391, 4.743], [5.679, 1.819, 8.62]]}}, "structure_relaxed_by_dft": {"cubic_cell_side_angstrom": 10.893, "positions_angstrom": {"Hf": [[4.117, 0.272, 5.457], [1.654, 5.94, 4.183], [9.948, 0.375, 2.841], [10.617, 3.879, 5.808], [3.192, 8.22, 6.547], [10.707, 3.524, 2.72], [5.849, 7.175, 10.886], [8.974, 6.32, 3.133], [0.584, 8.293, 8.231], [6.361, 8.69, 7.116], [0.511, 2.542, 10.069], [7.307, 9.74, 3.97], [1.932, 5.002, 7.908], [1.023, 8.577, 1.234], [8.66, 0.24, 9.321], [2.372, 0.761, 2.017], [7.792, 4.711, 0.075], [7.497, 3.486, 3.237], [8.791, 0.784, 6.305], [8.572, 8.857, 1.034], [2.473, 10.583, 9.713], [6.071, 5.623, 8.049], [0.02, 5.614, 0.505]], "O": [[6.606, 9.997, 8.673], [7.534, 2.663, 5.39], [5.672, 2.734, 3.46], [2.485, 9.896, 1.115], [10.397, 9.849, 1.464], [3.381, 6.76, 4.998], [7.055, 5.536, 3.546], [0.749, 3.791, 0.923], [3.063, 5.402, 2.876], [4.005, 5.103, 8.586], [9.195, 4.814, 1.641], [3.747, 4.751, 0.506], [7.613, 6.694, 0.747], [4.346, 1.167, 1.503], [5.228, 1.818, 6.364], [0.993, 10.414, 3.564], [8.073, 10.539, 2.174], [9.749, 10.71, 7.723], [0.201, 5.706, 2.729], [8.127, 8.136, 2.983], [6.053, 7.525, 8.928], [10.881, 3.829, 8.092], [6.34, 3.504, 7.841], [9.766, 4.267, 10.178], [8.115, 5.313, 8.879], [3.466, 1.291, 3.769], [9.498, 5.341, 6.922], [4.738, 2.856, 9.9], [9.349, 4.375, 4.229], [7.412, 6.849, 6.608], [4.975, 7.04, 6.799], [0.62, 1.686, 2.43], [7.025, 3.447, 1.287], [0.993, 9.01, 10.082], [2.422, 3.232, 7.049], [1.845, 6.613, 0.721], [4.357, 10.006, 10.051], [3.652, 1.041, 8.351], [9.069, 2.225, 2.837], [1.114, 5.463, 6.121], [6.052, 8.24, 4.698], [2.164, 3.884, 9.646], [9.565, 6.992, 4.913], [10.286, 1.987, 5.825], [1.221, 1.279, 8.564], [4.359, 7.141, 1.308], [2.166, 9.558, 7.927], [8.891, 9.336, 10.071], [7.311, 10.106, 6.026], [9.136, 10.621, 4.525], [3.161, 9.458, 4.724], [4.634, 9.66, 6.787], [5.671, 4.64, 5.854], [7.678, 1.407, 7.919], [1.477, 7.921, 3.227], [1.883, 1.28, 0.076], [6.479, 9.109, 0.411], [2.371, 0.803, 6.118], [5.978, 5.283, 10.145], [9.682, 7.932, 7.411], [5.673, 0.137, 3.788], [0.024, 6.187, 9.165], [1.167, 8.406, 5.757], [2.185, 7.05, 7.92], [9.809, 1.452, 10.371], [10.099, 7.38, 1.125], [6.589, 0.776, 10.341], [1.06, 3.855, 4.262]], "Si": [[6.22, 3.131, 6.209], [3.792, 4.126, 9.931], [3.242, 5.976, 1.395], [2.367, 1.672, 7.463], [9.752, 5.026, 8.616], [1.59, 9.137, 4.352], [4.936, 1.405, 2.969], [9.05, 6.856, 6.42], [5.947, 10.169, 10.186]], "Zr": [[5.405, 6.398, 4.766], [5.654, 1.678, 8.638]]}}, "run_times": ["melt and quench on the learned potential PET-MAD-S 1.6, 6 runs (99 to 102 atoms): 4,105 to 4,655 s each on 4 vCPUs (Intel Xeon).", "r²SCAN+rVV10 relaxation in VASP, 6 runs (99 to 102 atoms): 333 to 1,323 s each on 16 vCPUs (AMD EPYC, Intel Xeon).", "r²SCAN response to a field in VASP, 4 runs (99 to 102 atoms): 865 to 2,069 s each on 16 vCPUs (AMD EPYC, Intel Xeon).", "r²SCAN+rVV10 force constants in VASP, 4 runs (99 to 102 atoms): 482 to 762 s each on 16 vCPUs (AMD EPYC, Intel Xeon).", "r²SCAN+rVV10 elastic constants in VASP, 6 runs (99 to 102 atoms): 737 to 1,438 s each on 16 vCPUs (AMD EPYC, Intel Xeon).", "HSE06 levels in VASP, 4 runs (99 to 102 atoms): 147 to 287 s each on 16 vCPUs (AMD EPYC, Intel Xeon).", "r²SCAN optical spectrum in VASP, 4 runs (99 to 102 atoms): 454 to 1,005 s each on 16 vCPUs (AMD EPYC, Intel Xeon).", "r²SCAN response to a field in VASP (again, by damped steps, as the Born charges had missed their sum rule) (99 atoms): 2,110 s on 16 vCPUs (Intel Xeon)."]}